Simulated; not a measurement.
{"formula": "Zr2TiS4", "space_group": "C2/m", "property": "relaxed structure and formation energy", "method": {"name": "r²SCAN", "program": "dft", "known_error": "On compounds other than oxides and halides in our tests, it missed measured formation enthalpies by 0.06 eV per atom and volumes by 1.6% on average. Its competing phases and elements may have used any of our builds. Put on one zero, their energies agreed within 0.13 meV per atom in nine of ten, but about one magnetic run in fifty ended in another state."}, "notes": ["A learned potential took the relaxation's first steps, and DFT finished it. No distortion of lower symmetry was looked for, except any that an order of spins or orbitals brings, so the crystal may be unstable against one.", "The hull is built from a list of measured and predicted phases of these elements, in the same method. Most of those were relaxed by a learned potential and then loosely by DFT, which in a few left the potential's cell as it was.", "In our tests the cohesive energies of 22 transition metals missed by 0.4 eV per atom on average, and a compound carries its elements' errors in proportion.", "The states at the Fermi level are averaged over about 0.1 eV.", "A label such as S1 counts that element's sites, in the structure's order.", "Our list of phases has no other structure of this formula, so none was compared.", "Without a U, r²SCAN can turn an insulating sulfide or selenide with moments into a metal, as r²SCAN did GaV₄S₈ in our tests, though most such metals had no gap in HSE06 either.", "r²SCAN can give a metal moments that are too large, or that the real one lacks, and can choose the wrong order."], "caution": "Some of these results are doubtful; see the notes after them.", "structure": {"cell": {"a": 13.75, "b": 3.557, "c": 6.253, "beta": 117.35}, "sites": [["Zr", "4i", 0.2571, 0, 0.2446], ["Ti", "2a", 0, 0, 0], ["S", "4i", 0.1178, 0, 0.7939], ["S", "4i", 0.3767, 0, 0.7186]], "relaxed_in": "r²SCAN", "before_relaxation": {"source": "a calculated one from the Alexandria database", "space_group": "C2/m", "cell": {"a": 13.79, "b": 3.496, "c": 6.232, "beta": 116.48}, "sites": [["Zr", "4i", 0.2552, 0, 0.2436], ["Ti", "2a", 0, 0, 0], ["S", "4i", 0.1163, 0, 0.7939], ["S", "4i", 0.3805, 0, 0.7149]]}}, "values": {"formation_energy_eV_per_atom": -1.751, "energy_above_hull_meV_per_atom": 54, "cohesive_energy_eV_per_atom": 5.73, "band_gap_eV": 0.0, "states_at_fermi_level_per_eV_per_atom": 0.38, "unenhanced_sommerfeld_coefficient_mJ_per_K2_per_mol_of_atoms": 0.89, "density_g_per_cm3": 4.38, "volume_Å3_per_atom": 19.4, "magnetic_order": "antiferromagnetic", "kind_of_order_is_decided_in_this_method": false, "net_moment_μB_per_formula_unit": 0.0, "dimensions_of_bonding": 3, "is_polar": false, "nearest_neighbours_Å": {"Ti–S": 2.49, "Zr–S": 2.56}, "neighbours": {"Zr": "6 S at 2.56 to 2.65 Å, 1 Ti at 3.14 Å and 4 Zr (2 at 3.47 and 2 at 3.56 Å) [ZrS₆ octahedron, angles 84 to 95°]", "Ti": "6 S (2 at 2.49 and 4 at 2.53 Å) and 2 Zr at 3.14 Å [TiS₆ octahedron]", "S1": "1 Ti at 2.49 Å and 3 Zr (2 at 2.56 and 1 at 2.58 Å)", "S2": "2 Ti at 2.53 Å and 3 Zr (2 at 2.64 and 1 at 2.65 Å)"}, "shortest_distances_of_other_pairs_Å": {"Ti–Ti": 3.56}, "lowest_mixture_of_other_formulas": [{"formula": "Zr2S3", "space_group": "C2/m", "share_of_atoms": 0.714, "formation_energy_eV_per_atom": -1.866, "structure_is_by_analogy": true}, {"formula": "TiS", "space_group": "P-6m2", "share_of_atoms": 0.286, "formation_energy_eV_per_atom": -1.651, "structure_is_from": "the Materials Project"}], "energy_above_that_mixture_meV_per_atom": 54}, "notes_on_the_results": {"notes": ["Through its 6 S, Zr shares a face with 1 Ti, edges with 6 Zr, and corners with 6 Ti. Through its 6 S, Ti shares faces with 2 Zr, edges with 2 Ti, and corners with 12 Zr.", "The formation energy is relative to ω-Zr (lower in r²SCAN than its usual form), ω-Ti (lower in r²SCAN than its usual form) and orthorhombic S₈.", "The magnetic order is undecided, since the lowest states are too close to rank with confidence."]}, "run_times": {"relaxation_and_ground_state": ["The learned potential PET-MAD, first guess at the structure, which DFT may not use (7 atoms): 9 s on 4 vCPUs (AMD EPYC).", "r²SCAN single point, 2 runs (7 atoms): 9 s (64 k-points, spin-polarised) and 11 s (384 k-points, light settings) on 4 vCPUs (AMD EPYC).", "r²SCAN single point, 23 runs (spin-polarised): from 7 s (7 atoms, 432 k-points, light settings) to 88 s (28 atoms, 144 k-points, light settings) on 16 vCPUs (AMD EPYC), summing to 13 min.", "r²SCAN relaxation, 6 runs (spin-polarised): from 17 s (7 atoms, 288 k-points, 7 steps) to 2.5 min (28 atoms, 192 k-points, 4 steps) on 16 vCPUs (AMD EPYC), summing to 9.0 min.", "r²SCAN single point with band energies (28 atoms, 192 k-points, bands at 244 k-points, spin-polarised): 3.4 min on 16 vCPUs (AMD EPYC).", "Together these used 6.7 vCPU-hours."]}}